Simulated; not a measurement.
{"formula": "Tl2InMoF6", "space_group": "Pmmn", "property": "relaxed structure and formation energy", "method": {"name": "r²SCAN+U (U = 2.7 eV on Mo)", "program": "our DFT code", "known_error": "On oxides and halides with a U in our tests, it missed measured formation enthalpies by 0.03 eV per atom and volumes by 1% on average. Its competing phases and elements may have used any of our builds. Put on one zero, their energies agreed within 0.13 meV per atom in nine of ten, but about one magnetic run in fifty ended in another state."}, "notes": ["The values with spin–orbit coupling rest on a further run, with no atom moved and the spins started along c. All the others leave it out. In our tests on six compounds, our DFT code and VASP differed by 0.01 eV per atom on average in the coupling's effect on the formation energy.", "The hull is built from a list of measured and predicted phases of these elements, in the same method. Most of those were relaxed by a learned potential and then loosely by DFT, which in a few left the potential's cell as it was.", "The energies of the metals with a U, and of O₂, F₂ and Cl₂, each have a shift that is fitted to measured formation enthalpies.", "In our tests on fluorides of Cr and Co, the method favoured the metal's higher valence by about 0.2 eV per metal atom, which bears on the energy above the hull.", "A label such as F1 counts that element's sites, in the structure's order.", "The formation energy is relative to hcp Tl, tetragonal In, Mo's fitted energy and F₂'s fitted energy.", "Our list of phases has no other structure of this formula, so none was compared.", "The gap in r²SCAN+U may be too narrow, but a U on Mo or W can also open a gap in a crystal that is really a metal.", "r²SCAN+U can choose the wrong magnetic order, or give one to a crystal that really has none."], "caution": "Some of these results are doubtful; see the notes after them.", "structure": {"origin_choice": 2, "cell": {"a": 6.167, "b": 8.869, "c": 7.486}, "sites": [["Tl", "4e", 0.25, 0.0262, 0.2265], ["In", "2a", 0.25, 0.25, 0.7372], ["Mo", "2b", 0.25, 0.75, 0.8448], ["F", "4e", 0.25, 0.5168, 0.8549], ["F", "4f", 0.4954, 0.25, 0.9714], ["F", "4f", 0.5023, 0.25, 0.3362]], "relaxed_in": "r²SCAN+U (U = 2.7 eV on Mo)", "before_relaxation": {"source": "a calculated one from the Alexandria database", "space_group": "Pmmn", "origin_choice": 2, "cell": {"a": 6.335, "b": 9.274, "c": 7.182}, "sites": [["Tl", "4e", 0.25, 0.0341, 0.2113], ["In", "2a", 0.25, 0.25, 0.7161], ["Mo", "2b", 0.25, 0.75, 0.8112], ["F", "4e", 0.25, 0.5224, 0.8228], ["F", "4f", 0.5017, 0.25, 0.9902], ["F", "4f", 0.5028, 0.25, 0.3821]]}}, "values": {"formation_energy_eV_per_atom": -2.263, "energy_above_hull_meV_per_atom": 51, "band_gap_eV": 2.67, "gap_is_direct": false, "least_direct_gap_eV": 2.91, "density_g_per_cm3": 5.95, "volume_Å3_per_atom": 20.47, "magnetic_order": "ferromagnetic", "kind_of_order_is_decided_in_this_method": false, "net_moment_μB_per_formula_unit": 3.0, "formation_energy_with_spin_orbit_eV_per_atom": -2.222, "band_gap_with_spin_orbit_eV": 2.49, "dimensions_of_bonding": 2, "is_polar": false, "nearest_neighbours_Å": {"Mo–F": 2.04, "In–F": 2.32, "Tl–F": 2.65}, "neighbours": {"Tl": "7 F (2 at 2.65, 1 at 2.81 and 4 at 3.14 Å) [2 more F at 3.27 Å]", "In": "4 F (2 at 2.32 and 2 at 2.53 Å) [InF₄, all to one side, with angles of 75, 82 and 139°]", "Mo": "6 F (2 at 2.04, 2 at 2.07 and 2 at 2.09 Å) [MoF₆ octahedron, angles 83 to 98°]", "F1": "1 Mo at 2.07 Å, 1 In at 2.53 Å and 3 Tl (1 at 2.81 and 2 at 3.14 Å)", "F2": "1 Mo at 2.09 Å, 1 In at 2.32 Å (Mo–F–In 172°) and 2 Tl at 3.14 Å", "F3": "1 Mo at 2.04 Å and 2 Tl at 2.65 Å"}, "shortest_distances_of_other_pairs_Å": {"Tl–Mo": 3.71, "Tl–In": 3.95, "Tl–Tl": 3.97}, "lowest_mixture_of_other_formulas": [{"formula": "Tl2MoF5", "space_group": "C2/c", "share_of_atoms": 0.4, "formation_energy_eV_per_atom": -2.404, "structure_is_from": "Alexandria"}, {"formula": "TlInF4", "space_group": "C2/c", "share_of_atoms": 0.3, "formation_energy_eV_per_atom": -2.569, "structure_is_by_analogy": true}, {"formula": "TlInF3", "space_group": "I4/mmm", "share_of_atoms": 0.25, "formation_energy_eV_per_atom": -2.329, "structure_is_by_analogy": true}, {"formula": "Mo", "share_of_atoms": 0.05}], "energy_above_that_mixture_meV_per_atom": 51}, "notes_on_the_results": {"notes": ["DFT reaches this structure both by itself and after a learned potential has taken the relaxation's first steps. No distortion of lower symmetry was looked for, except any that an order of spins or orbitals brings, so the crystal may be unstable against one.", "Another state ties with parallel spins, which are shown by convention.", "The lowest orders that were compared lie within 1 meV per magnetic atom of each other, so in this method the crystal would order only below about 10 K, if at all, unless other pairs of spins couple more strongly.", "Through its 7 F, Tl shares faces with 1 Tl, 1 In and 2 Mo, edges with 2 Tl, and corners with 2 Tl, 2 In and 1 Mo. Through its 4 F, In shares faces with 2 Tl, and corners with 4 Tl and 4 Mo. Through its 6 F, Mo shares faces with 4 Tl, and corners with 2 Tl and 4 In.", "The strongest bonds, judged by their lengths, form layers, and the shortest contact between those is In–F at 3.38 Å.", "The lowest calculated mixture of competing phases rests on the fitted energy of Mo, with which that metal's compounds are usually off by 0.1 eV for each of its atoms, and seldom by over 0.3. Alloys and other metal-rich compounds of Mo are left out in r²SCAN+U, and one of them might lower the mixture.", "The magnetic order is undecided, since the lowest states are too close to rank with confidence.", "The gap depends on the order: in r²SCAN+U and on the same k-points, another state, with opposed spins and no net moment, has a gap that is 0.12 eV wider.", "Occupations of the d shells' natural orbitals, out of 1 for each spin, with U = 2.7 eV on Mo: Mo, majority 0.99 × 2, 0.98, 0.24 × 2 and minority 0.21 × 2, 0.09 × 3.", "The band gap is indirect, from a point near k = (0, 0.17, 0) to a point near k = (0.3, 0, 0.22). Both edges of the gap belong to the majority spin. The least direct gap within one spin lies at a point near k = (0.23, 0, 0.17). Here k is in the reciprocal axes of the conventional cell."]}, "run_times": {"relaxation_and_ground_state": ["The learned potential PET-MAD, first guess at the structure, which DFT may not use (20 atoms): 10 s on 4 vCPUs (Intel Xeon).", "Our DFT code, r²SCAN+U single point, 6 runs (20 atoms, spin-polarised): from 27 s (36 k-points, light settings) to 41 s (24 k-points, light settings) on 4 vCPUs (Intel Xeon), summing to 3.2 min.", "Our DFT code, r²SCAN+U single point, 6 runs (40 atoms, spin-polarised, light settings): from 15 s to 29 s (both of those: 12 k-points) on 16 vCPUs (Intel Xeon), summing to 2.1 min.", "Our DFT code, r²SCAN+U relaxation, 4 runs (spin-polarised): from 24 s (20 atoms, 24 k-points, 10 steps) to 50 s (40 atoms, 48 k-points, 2 steps) on 16 vCPUs (Intel Xeon), summing to 2.5 min.", "Our DFT code, r²SCAN+U single point (20 atoms, 24 k-points, light settings): 42 s on 4 vCPUs (Intel Xeon).", "Our DFT code, r²SCAN+U single point with band energies, 5 runs (20 atoms, spin-polarised): from 19 s (96 k-points, bands at 10 k-points) to 60 s (96 k-points, bands at 58 k-points) on 16 vCPUs (Intel Xeon), summing to 2.7 min.", "Our DFT code, r²SCAN+U+SOC single point with band energies, 2 runs (20 atoms, 16 k-points): 50 s (with a search for the band edges over many further k-points) and 65 s (bands at 17 k-points) on 16 vCPUs (Intel Xeon).", "Together these used 2.7 vCPU-hours."]}}